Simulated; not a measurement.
{"formula": "Sc6RhAl3", "space_group": "P2_1/m", "property": "Bader charges", "method": {"name": "r²SCAN, with Bader's analysis of the density", "program": "our DFT code", "known_error": "In our tests on over 100 crystals, our DFT code's and VASP's mean charges of an element differed by 0.01 e in the median, and by about 0.3 e at most, in perchlorates, where our DFT code's match a calculation with all the electrons."}, "notes": ["Sites are numbered by element in the order of the structure's list, and are given only where an element's atoms differ by 0.05 e or more.", "A Bader charge is not an oxidation state: in a salt it's usually smaller, and in an alloy it also counts how the atoms share the space.", "Our own script averages the atoms' charges, and gives any maximum of the density on a bond between two like atoms of a non-metal or metalloid to those atoms.", "Electrons between the atoms, as in an electride, count as an atom's unless the density has a maximum there."], "caution": "The crystal's structure or ground state is in some doubt; see the notes after the results.", "structure": {"cell": {"a": 8.308, "b": 4.814, "c": 10.478, "beta": 109.01}, "sites": [["Sc", "2e", 0.0408, 0.25, 0.4183], ["Sc", "2e", 0.2662, 0.25, 0.0033], ["Sc", "2e", 0.3646, 0.25, 0.3373], ["Sc", "2e", 0.4002, 0.25, 0.638], ["Sc", "2e", 0.6544, 0.25, 0.1887], ["Sc", "2e", 0.8245, 0.25, 0.8342], ["Rh", "2e", 0.5434, 0.25, 0.9088], ["Al", "2e", 0.0982, 0.25, 0.7163], ["Al", "2e", 0.7295, 0.25, 0.5265], ["Al", "2e", 0.9767, 0.25, 0.1246]], "relaxed_in": "r²SCAN", "starting_structure": "a calculated one from the Alexandria database"}, "values": {"mean_charges_e": {"Sc": 1.27, "Rh": -2.6, "Al": -1.67}, "charges_of_unlike_sites_e": {"Sc1": 1.24, "Sc2": 1.43, "Sc3": 1.09, "Sc4": 1.2, "Sc5": 1.4, "Sc6": 1.26, "Al1": -1.45, "Al2": -2.12, "Al3": -1.45}, "mean_basin_volumes_Å3": {"Sc": 13.1, "Rh": 31.6, "Al": 29.2}}, "ground_state": {"method": "r²SCAN", "program": "our DFT code", "energy_above_hull_meV_per_atom": 48, "magnetic_order": "antiferromagnetic", "kind_of_order_is_decided_in_this_method": false}, "notes_on_the_results": {"notes": ["The remaining notes are on the crystal's structure and ground state.", "The magnetic order is undecided, since the lowest states are too close to rank with confidence. DFT often gives a metal weak moments that the real one lacks, so this one's may not be real."]}, "run_times": {"this_property": ["Our DFT code, r²SCAN single point with Bader charges (40 atoms, 120 k-points, spin-polarised): 3.0 min on 16 vCPUs (AMD EPYC)."]}}